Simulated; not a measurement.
{"material": "amorphous SiO₂/largely crystalline HfO₂ with an oxide layer of 50% Nd and 50% P", "family": "dipole layers between amorphous silica and largely crystalline hafnia", "design": {"dopant": "Nd", "codopant": "P", "share": 50}, "added_cations_1e14_per_cm2": {"Nd": 3.63, "P": 3.63}, "method": "Learned potentials made this structure. NEP89 quenched the two films, and PET-MAD relaxed them, and then, with every mass set to 25 u, melted the middle of the stack at 5000 K, held it at 3200 K for 4.5 ps, cooled it to 1400 K in 9 ps and then to 100 K, and relaxed it. r²SCAN in our DFT code at 500 eV (PAW, Γ point, dipole correction) then relaxed it for up to 12 steps, towards 0.12 eV/Å. Atoms tagged 0 stayed where the potentials put them, and those tagged 2 moved as one body. The undoped stacks' and crystalline oxides' values were calculated beforehand in our DFT code, with the same PAW files. A threshold shift is the vacuum step of a blank, which is the same stack with a layer of HfO₂, less this stack's. The learned potential is poor for open 4f shells, so it melted La in place of Nd, and only the DFT relaxation tells the two apart. There Nd is trivalent, with its 4f electrons held in the core, so their levels are left out of the gap. In trials with P alone, no chain of bonds joined the silica to the hafnia in 3 of 16 cells. The shift of such a cell is that of two separate faces with the oxide between them, and not of a bonded gate stack.", "check_against_measurements": "This method missed its check: for six elements, differences between mean shifts were 0.32 V off, where 0.25 was allowed and predicting no change gives 0.44. That supports a large change's direction, and not its size. The other quantities are unchecked. No measured shift was compared for Nd. No measured shift was compared for P.", "limits": "There is no silicon channel, gate metal or fixed charge, and the layer was put at the interface by hand. The potentials have no explicit long-range electrostatics. PET-MAD's energies favour large dipoles more than r²SCAN's do, so it probably exaggerates differences between layers. The slab's free faces can set its gap. The melt's height is fixed by an assumed volume for each oxide, which the added thickness mostly repeats.", "note": "This is one small glass. Its step scatters from glass to glass by 0.6 to 1.2 V, depending on the layer, so only the mean of many is a prediction. A state's shares are as our DFT code divides it among the atoms, and another division would give other shares.", "caution": "Some of these results are doubtful; see the notes after them.", "zero_of_the_shifts": "The blank only adds HfO₂ to HfO₂, which should shift nothing, yet its vacuum step lies 0.26 ± 0.05 V from that of the stack with no layer, for an unknown cause. So the zero of these shifts is unsure by about that much, and those from the blank were mostly more negative than the measured ones.", "threshold_shift_of_all_cells_V": {"mean": -0.519, "standard_error": 0.081, "cells": 128, "mean_from_the_stack_with_no_layer": -0.254}, "r2SCAN": {"vacuum_step_hafnia_less_silica_eV": -0.24, "slab_gap_eV": 4.209, "highest_filled_state_shares": {"Si": 0.0, "O": 0.94, "Hf": 0.02, "Nd": 0.03, "P": 0.0}, "lowest_empty_state_shares": {"Si": 0.27, "O": 0.69, "Hf": 0.0, "Nd": 0.03, "P": 0.0}, "threshold_shift_V": -1.164, "largest_force_left_eV_per_angstrom": 0.103, "dopants": {"Nd": {"effective_coordination_number": 6.3, "oxygen_bond_angstrom": 2.431, "share_of_its_oxygens_on_Si": 0.05, "share_of_its_oxygens_on_Hf": 0.55}, "P": {"effective_coordination_number": 3.96, "oxygen_bond_angstrom": 1.543, "share_of_its_oxygens_on_Si": 0.0, "share_of_its_oxygens_on_Hf": 0.44}}, "Si_O_Si_bridges": 48, "oxygens_on_one_Si": 0, "O_O_bonds": 0}, "structure_from_the_learned_potentials": {"cell_angstrom": [10.5, 10.5, 30.0], "elements": "Si O Si O O Si Si O Si O O O O Si O Si O O O O Si O Si O O Si Si Si O O O O Si O O Si O O O Si O O O Si O Si O O O O O O O Si Si O O O O O O O Si Si Si O Si O O Si O O O Hf O O O Hf Hf O Hf O O O O O O O O O O Hf O O O Hf O O O Hf O O O O O Hf O O O Hf O Hf O Hf Hf O Hf O O O O O Hf Hf O Hf Hf O O O Hf O Hf Hf O O Hf O O O Hf O Hf Hf O O O Nd P Nd Nd O O O Nd O O P O P O O O O O P O O", "tags": "000011000110111111111010000111101010110101001101010011001110000000001100122111212212122122211111112122112221221221221211122211112212211221222111111111111111111111111111", "positions_angstrom": [[4.75, 7.036, 8.709], [2.42, 5.132, 5.963], [0.911, 1.338, 6.228], [9.968, 1.146, 5.459], [8.313, 0.688, 12.07], [7.341, 5.641, 9.365], [4.015, 5.354, 6.341], [6.361, 6.863, 8.919], [9.177, 10.267, 5.892], [10.28, 8.148, 9.981], [5.629, 0.647, 11.913], [8.077, 5.046, 8.062], [1.981, 3.907, 12.624], [4.238, 0.699, 11.081], [6.357, 4.649, 10.221], [0.153, 8.249, 11.574], [3.105, 4.461, 10.324], [9.647, 7.226, 12.373], [4.522, 0.812, 9.488], [2.17, 8.809, 9.322], [1.742, 4.672, 9.458], [4.184, 5.686, 7.95], [2.943, 8.454, 10.697], [8.884, 2.545, 8.174], [4.571, 6.675, 5.553], [6.017, 2.934, 6.316], [1.333, 4.062, 6.557], [6.995, 1.382, 11.464], [1.759, 7.851, 11.687], [7.341, 5.447, 12.554], [3.467, 9.819, 11.389], [9.097, 10.41, 7.532], [0.467, 3.594, 11.93], [2.568, 8.235, 5.572], [3.441, 2.05, 11.536], [8.727, 3.839, 7.2], [0.006, 9.804, 12.083], [7.035, 1.284, 9.834], [7.56, 3.459, 6.111], [8.848, 5.843, 11.972], [10.188, 4.301, 6.563], [6.991, 2.895, 12.029], [1.618, 2.688, 5.722], [0.97, 7.788, 8.925], [1.378, 6.226, 9.173], [9.844, 0.696, 11.561], [4.386, 8.223, 7.649], [0.114, 2.014, 12.201], [6.209, 0.022, 7.568], [9.874, 0.783, 9.964], [0.701, 8.116, 7.39], [10.209, 9.089, 5.371], [0.606, 3.906, 10.35], [3.38, 3.665, 11.704], [6.171, 10.5, 5.938], [0.667, 1.459, 7.828], [8.573, 5.982, 10.376], [4.763, 4.276, 12.336], [4.11, 7.413, 10.192], [5.818, 1.536, 5.476], [7.659, 10.104, 5.362], [1.819, 3.884, 8.078], [4.148, 8.184, 6.026], [5.887, 1.155, 8.677], [1.2, 8.951, 6.086], [4.926, 4.071, 5.923], [9.696, 1.158, 8.418], [5.078, 9.391, 5.436], [9.842, 4.627, 12.455], [6.337, 4.355, 11.822], [1.77, 10.483, 6.098], [5.759, 2.565, 7.886], [6.658, 7.744, 20.947], [4.3, 2.503, 24.214], [0.3, 9.507, 22.626], [6.709, 2.526, 18.971], [1.441, 0.587, 20.888], [5.202, 9.576, 20.496], [6.966, 7.753, 23.111], [2.501, 7.458, 16.99], [4.303, 6.002, 24.213], [3.157, 0.754, 24.636], [9.246, 2.418, 18.974], [5.599, 7.752, 24.583], [4.153, 4.013, 20.279], [0.302, 6.005, 22.625], [5.551, 9.506, 22.627], [0.911, 4.161, 17.413], [0.348, 4.253, 24.58], [8.076, 2.503, 22.822], [8.079, 6.004, 22.82], [2.491, 4.44, 19.061], [10.451, 5.741, 15.844], [9.45, 0.768, 20.81], [6.683, 4.261, 20.957], [5.309, 5.937, 20.442], [9.111, 9.473, 19.07], [1.242, 9.174, 18.969], [8.407, 4.254, 24.633], [0.004, 6.083, 20.523], [5.548, 2.505, 22.627], [3.159, 7.754, 24.635], [1.334, 6.195, 18.982], [1.46, 7.738, 21.016], [0.297, 2.502, 22.623], [9.552, 2.502, 24.21], [3.156, 4.254, 24.638], [4.186, 0.901, 20.332], [5.598, 4.252, 24.583], [9.555, 9.503, 24.214], [6.722, 0.733, 20.962], [9.552, 6.002, 24.21], [0.35, 0.755, 24.582], [8.033, 4.246, 19.1], [1.715, 4.254, 23.11], [2.829, 9.504, 22.823], [2.374, 0.544, 19.005], [5.551, 6.003, 22.626], [9.336, 7.752, 20.875], [6.716, 5.957, 19.001], [1.43, 4.402, 20.911], [8.409, 0.756, 24.638], [4.302, 9.504, 24.212], [6.965, 0.754, 23.112], [9.414, 4.308, 20.574], [10.494, 9.46, 20.584], [7.882, 7.778, 19.316], [3.86, 6.044, 18.984], [2.826, 2.504, 22.825], [2.83, 6.003, 22.823], [5.429, 2.496, 20.537], [5.599, 0.755, 24.585], [1.715, 0.753, 23.108], [2.756, 7.727, 19.312], [8.787, 4.261, 17.131], [8.077, 9.504, 22.829], [1.717, 7.754, 23.109], [3.809, 9.458, 18.783], [8.408, 7.751, 24.637], [0.35, 7.755, 24.581], [6.965, 4.254, 23.109], [1.775, 2.515, 19.29], [8.056, 0.779, 19.292], [0.122, 2.509, 20.483], [3.631, 3.962, 17.137], [3.976, 9.063, 15.628], [6.498, 9.537, 18.983], [5.365, 10.386, 16.882], [10.16, 4.328, 16.497], [2.2, 4.874, 15.269], [0.032, 7.857, 17.108], [8.081, 8.251, 17.093], [7.877, 0.35, 17.17], [1.491, 8.918, 15.284], [0.729, 0.917, 15.432], [3.677, 1.492, 17.624], [1.134, 0.666, 17.415], [8.105, 9.587, 16.26], [9.233, 6.292, 18.836], [3.869, 2.554, 16.503], [2.767, 2.451, 15.403], [6.959, 9.586, 15.281], [2.959, 6.944, 14.622], [10.399, 3.303, 15.362], [9.515, 9.657, 15.668], [2.786, 8.131, 15.589], [4.189, 7.795, 20.749], [5.228, 2.242, 15.94]]}, "structure_after_r2SCAN": {"cell_angstrom": [10.5, 10.5, 30.0], "elements": "Si O Si O O Si Si O Si O O O O Si O Si O O O O Si O Si O O Si Si Si O O O O Si O O Si O O O Si O O O Si O Si O O O O O O O Si Si O O O O O O O Si Si Si O Si O O Si O O O Hf O O O Hf Hf O Hf O O O O O O O O O O Hf O O O Hf O O O Hf O O O O O Hf O O O Hf O Hf O Hf Hf O Hf O O O O O Hf Hf O Hf Hf O O O Hf O Hf Hf O O Hf O O O Hf O Hf Hf O O O Nd P Nd Nd O O O Nd O O P O P O O O O O P O O", "tags": "000011000110111111111010000111101010110101001101010011001110000000001100122111212212122122211111112122112221221221221211122211112212211221222111111111111111111111111111", "positions_angstrom": [[4.75, 7.036, 8.709], [2.42, 5.132, 5.963], [0.911, 1.338, 6.228], [9.968, 1.146, 5.459], [8.339, 0.701, 12.045], [7.335, 5.637, 9.37], [4.015, 5.354, 6.341], [6.361, 6.863, 8.919], [9.177, 10.267, 5.892], [10.263, 8.125, 9.96], [5.639, 0.606, 11.898], [8.077, 5.046, 8.062], [2.054, 3.928, 12.552], [4.252, 0.656, 11.065], [6.342, 4.648, 10.217], [0.139, 8.22, 11.556], [3.153, 4.446, 10.252], [9.64, 7.207, 12.364], [4.532, 0.751, 9.468], [2.167, 8.803, 9.336], [1.742, 4.667, 9.466], [4.184, 5.686, 7.95], [2.934, 8.424, 10.717], [8.884, 2.545, 8.174], [4.571, 6.675, 5.553], [6.017, 2.934, 6.316], [1.333, 4.062, 6.557], [6.999, 1.363, 11.465], [1.733, 7.802, 11.661], [7.327, 5.438, 12.555], [3.446, 9.801, 11.404], [9.097, 10.41, 7.532], [0.495, 3.585, 11.997], [2.568, 8.235, 5.572], [3.457, 2.024, 11.461], [8.727, 3.839, 7.2], [0.043, 9.792, 12.014], [7.033, 1.281, 9.827], [7.56, 3.459, 6.111], [8.836, 5.824, 11.978], [10.188, 4.301, 6.563], [6.976, 2.883, 11.994], [1.618, 2.688, 5.722], [0.97, 7.788, 8.925], [1.385, 6.22, 9.149], [9.862, 0.685, 11.538], [4.386, 8.223, 7.649], [0.198, 1.967, 12.15], [6.209, 0.022, 7.568], [9.871, 0.766, 9.944], [0.701, 8.116, 7.39], [10.209, 9.089, 5.371], [0.638, 3.915, 10.395], [3.406, 3.634, 11.621], [6.171, 10.5, 5.938], [0.667, 1.459, 7.828], [8.558, 5.977, 10.38], [4.755, 4.26, 12.328], [4.107, 7.405, 10.182], [5.818, 1.536, 5.476], [7.659, 10.104, 5.362], [1.819, 3.884, 8.078], [4.148, 8.184, 6.026], [5.887, 1.155, 8.677], [1.2, 8.951, 6.086], [4.926, 4.071, 5.923], [9.696, 1.158, 8.418], [5.078, 9.391, 5.436], [9.803, 4.585, 12.424], [6.342, 4.348, 11.819], [1.77, 10.483, 6.098], [5.759, 2.565, 7.886], [7.386, 7.508, 20.103], [5.025, 2.251, 23.392], [1.025, 9.254, 21.804], [7.39, 2.222, 18.137], [2.178, 0.319, 20.052], [5.943, 9.318, 19.674], [7.691, 7.5, 22.289], [3.2, 7.158, 16.108], [5.028, 5.749, 23.391], [3.882, 0.501, 23.814], [9.956, 2.156, 18.159], [6.324, 7.499, 23.762], [4.913, 3.794, 19.548], [1.027, 5.753, 21.804], [6.275, 9.253, 21.805], [1.653, 3.932, 16.616], [1.072, 4.0, 23.758], [8.801, 2.25, 22.0], [8.803, 5.751, 21.998], [3.3, 4.158, 18.338], [11.246, 5.576, 15.087], [10.19, 0.52, 20.001], [7.437, 3.979, 20.123], [6.122, 5.723, 19.62], [9.892, 9.257, 18.221], [2.003, 8.866, 18.13], [9.131, 4.001, 23.812], [0.768, 5.881, 19.674], [6.272, 2.252, 21.805], [3.883, 7.502, 23.813], [2.205, 5.88, 18.219], [2.195, 7.497, 20.188], [1.022, 2.25, 21.801], [10.277, 2.25, 23.388], [3.881, 4.001, 23.816], [4.921, 0.657, 19.471], [6.323, 4.0, 23.761], [10.28, 9.25, 23.392], [7.446, 0.479, 20.15], [10.276, 5.75, 23.389], [1.075, 0.502, 23.761], [8.693, 3.871, 18.295], [2.44, 4.001, 22.288], [3.553, 9.252, 22.002], [3.08, 0.27, 18.166], [6.276, 5.75, 21.804], [10.043, 7.524, 20.099], [7.603, 5.709, 18.212], [2.146, 4.121, 20.12], [9.134, 0.503, 23.816], [5.027, 9.251, 23.39], [7.69, 0.501, 22.29], [10.162, 4.125, 19.638], [11.239, 9.204, 19.768], [8.666, 7.56, 18.471], [4.718, 5.8, 18.138], [3.55, 2.252, 22.003], [3.554, 5.75, 22.002], [6.14, 2.224, 19.744], [6.323, 0.502, 23.763], [2.44, 0.5, 22.286], [3.54, 7.45, 18.497], [9.54, 4.193, 16.424], [8.802, 9.251, 22.008], [2.442, 7.501, 22.287], [4.571, 9.198, 17.954], [9.133, 7.498, 23.815], [1.074, 7.502, 23.76], [7.689, 4.001, 22.287], [2.552, 2.264, 18.503], [8.798, 0.503, 18.497], [0.866, 2.274, 19.654], [4.408, 3.657, 16.404], [4.809, 8.788, 14.92], [7.249, 9.306, 18.159], [6.11, 10.18, 16.131], [10.894, 4.179, 15.736], [3.034, 4.903, 14.778], [0.765, 7.819, 16.325], [8.827, 8.065, 16.231], [8.554, 0.151, 16.367], [2.317, 8.921, 14.596], [1.399, 0.834, 14.743], [4.304, 1.148, 16.689], [1.661, 0.473, 16.764], [8.812, 9.412, 15.432], [10.221, 6.39, 17.912], [4.544, 2.287, 15.657], [3.401, 2.331, 14.608], [7.662, 9.42, 14.465], [3.625, 6.883, 13.729], [10.962, 3.106, 14.627], [10.238, 9.545, 14.872], [3.535, 7.995, 14.786], [4.926, 7.54, 19.952], [5.889, 1.945, 15.08]]}, "notes_on_the_results": {"known_limit": "Where our DFT code holds a lanthanide's 4f shell in the core, it uses pslibrary's PAW files with an added f projector. That projector was set by agreement with VASP, so a repeat in VASP isn't wholly independent. "}, "run_times": ["melt and quench of 2 cells with the learned potential PET-MAD, 64 runs (168 atoms): 2,090 to 5,038 s each on 4 vCPUs (AMD EPYC, Intel Xeon).", "r²SCAN relaxation in our DFT code, 128 runs (168 atoms): 156 to 801 s each on 16 vCPUs (AMD EPYC, Intel Xeon).", "HSE06 single point in our DFT code, 4 runs (168 atoms): 459 to 855 s each on 16 vCPUs (AMD EPYC, Intel Xeon)."]}